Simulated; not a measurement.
{"formula": "BaNiScSe3", "space_group": "P-1", "property": "relaxed structure and formation energy", "method": {"name": "r²SCAN+rVV10", "program": "dft", "known_error": "On compounds with a large volume per atom in our tests, it missed measured formation enthalpies by 0.06 eV per atom and volumes by 1.7% on average. Its competing phases and elements may have used any of our builds. Put on one zero, their energies agreed within 0.13 meV per atom in nine of ten, but about one magnetic run in fifty ended in another state."}, "notes": ["A learned potential took the relaxation's first steps, and DFT finished it. No distortion of lower symmetry was looked for, except any that an order of spins or orbitals brings, so the crystal may be unstable against one.", "The hull is built from a list of measured and predicted phases of these elements, in the same method. Most of those were relaxed by a learned potential and then loosely by DFT, which in a few left the potential's cell as it was.", "In our tests the cohesive energies of 22 transition metals missed by 0.4 eV per atom on average, and a compound carries its elements' errors in proportion.", "A label such as Se1 counts that element's sites, in the structure's order.", "Our list of phases has no other structure of this formula, so none was compared.", "Its gap is called direct or indirect in the zone of the magnetic cell, which is twice as large as the crystal's primitive cell and folds its bands.", "r²SCAN's large moments can open a gap in a chalcogenide or pnictide of Fe, Co or Ni that is really a metal, as FeSe is, though a real gap may also be over twice as wide.", "r²SCAN+rVV10 can choose the wrong magnetic order, or give one to a crystal that really has none."], "structure": {"cell": {"a": 3.994, "b": 8.522, "c": 9.06, "alpha": 72.55, "beta": 89.6, "gamma": 89.71}, "sites": [["Ba", "2i", 0.2423, 0.2956, 0.2477], ["Ni", "2i", 0.2128, 0.4258, 0.5802], ["Sc", "2i", 0.2446, 0.8224, 0.1549], ["Se", "2i", 0.2533, 0.9594, 0.8413], ["Se", "2i", 0.2548, 0.3873, 0.8617], ["Se", "2i", 0.2689, 0.7233, 0.4626]], "relaxed_in": "r²SCAN+rVV10", "before_relaxation": {"source": "a calculated one from the Alexandria database", "space_group": "P2_1/m", "cell": {"a": 8.602, "b": 4.022, "c": 9.167, "beta": 107.86}, "sites": [["Ba", "2e", 0.2022, 0.25, 0.2467], ["Ni", "2e", 0.0823, 0.25, 0.5847], ["Sc", "2e", 0.6794, 0.25, 0.1543], ["Se", "2e", 0.1139, 0.25, 0.8641], ["Se", "2e", 0.5389, 0.25, 0.8396], ["Se", "2e", 0.7898, 0.25, 0.4644]]}}, "values": {"formation_energy_eV_per_atom": -1.674, "energy_above_hull_meV_per_atom": 37, "cohesive_energy_eV_per_atom": 4.92, "band_gap_eV": 0.53, "gap_is_direct": false, "least_direct_gap_eV": 0.58, "density_g_per_cm3": 5.39, "volume_Å3_per_atom": 24.52, "magnetic_order": "antiferromagnetic", "kind_of_order_is_decided_in_this_method": true, "net_moment_μB_per_formula_unit": 0.0, "dimensions_of_bonding": 3, "is_polar": false, "nearest_neighbours_Å": {"Ni–Ni": 2.35, "Ni–Se": 2.41, "Sc–Se": 2.66, "Ba–Se": 3.23}, "neighbours": {"Ba": "7 Se at 3.23 to 3.35 Å", "Ni": "2 Ni at 2.35 and 2.80 Å and 4 Se at 2.41 to 2.51 Å [NiSe₄ tetrahedron, angles 100 to 122°]", "Sc": "6 Se at 2.66 to 2.75 Å [ScSe₆ octahedron, angles 86 to 95°]", "Se1": "3 Sc (1 at 2.72, 1 at 2.73 and 1 at 2.75 Å) and 2 Ba at 3.23 Å", "Se2": "1 Ni at 2.48 Å, 2 Sc at 2.71 and 2.72 Å and 3 Ba (1 at 3.26, 1 at 3.28 and 1 at 3.35 Å)", "Se3": "3 Ni (1 at 2.41, 1 at 2.45 and 1 at 2.51 Å), 1 Sc at 2.66 Å and 2 Ba at 3.25 and 3.28 Å"}, "shortest_distances_of_other_pairs_Å": {"Ni–Sc": 3.24, "Ba–Ni": 3.51, "Sc–Sc": 3.97, "Ba–Ba": 3.99}, "lowest_mixture_of_other_formulas": [{"formula": "BaSc2Se4", "space_group": "Pnma", "share_of_atoms": 0.583, "formation_energy_eV_per_atom": -2.143, "structure_is_by_analogy": true}, {"formula": "Ni3Se2", "space_group": "R32", "share_of_atoms": 0.208, "formation_energy_eV_per_atom": -0.295, "structure_is_from": "the Materials Project"}, {"formula": "BaSe", "space_group": "Fm-3m", "share_of_atoms": 0.167, "formation_energy_eV_per_atom": -2.395, "structure_is_from": "the Materials Project"}, {"formula": "Ni", "share_of_atoms": 0.042}], "energy_above_that_mixture_meV_per_atom": 37}, "notes_on_the_results": {"notes": ["The crystal's relaxation began in space group P2_1/m with 12 atoms in the primitive cell, and didn't keep that symmetry.", "Through its 7 Se, Ba shares faces with 2 Ba, edges with 2 Ba, 3 Ni and 4 Sc, and corners with 3 Ni and 6 Sc. Through its 4 Se, Ni shares edges with 3 Ba, 2 Ni and 2 Sc, and corners with 3 Ba, 2 Ni (Ni–Se–Ni 109°) and 1 Sc. Through its 6 Se, Sc shares edges with 4 Ba, 2 Ni and 4 Sc, and corners with 6 Ba and 1 Ni.", "The formation energy is relative to bcc Ba, ferromagnetic fcc Ni, hcp Sc (ferromagnetic in r²SCAN+rVV10, unlike the real metal; the moments lower that metal by about 40 meV per Sc atom) and trigonal Se."]}, "run_times": {"relaxation_and_ground_state": ["The learned potential PET-OMat, first guess at the structure, which DFT may not use (12 atoms): 12 s on 4 vCPUs (AMD EPYC).", "r²SCAN+rVV10 single point (12 atoms, 36 k-points, spin-polarised): 22 s on 4 vCPUs (AMD EPYC).", "r²SCAN+rVV10 single point, 17 runs: from 7 s (12 atoms, 120 k-points, light settings) to 46 s (24 atoms, 72 k-points, spin-polarised) on 16 vCPUs (AMD EPYC), summing to 7.0 min.", "r²SCAN+rVV10 relaxation, 3 runs (spin-polarised): from 39 s (12 atoms, 144 k-points, 7 steps) to 54 s (24 atoms, 36 k-points, 5 steps) on 16 vCPUs (AMD EPYC), summing to 2.4 min.", "r²SCAN+rVV10 single point (24 atoms, 60 k-points, spin-polarised, light settings): 5.8 min on 16 vCPUs (AMD EPYC).", "r²SCAN+rVV10 single point with band energies, 2 runs (24 atoms, 72 k-points, spin-polarised): 50 s (bands at 21 k-points) and 1.7 min (bands at 101 k-points) on 16 vCPUs (AMD EPYC).", "Together these used 4.8 vCPU-hours."]}}